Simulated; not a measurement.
{"formula": "Zr3IrS", "space_group": "Cmcm", "property": "electric field gradients and quadrupole couplings", "method": {"name": "r²SCAN", "program": "dft", "known_error": "These runs use's own PAW data, which differ from the ground state's."}, "notes": ["The gradients are for atoms at rest. Vzz is the tensor's principal value of largest size. A coupling is the size of eQVzz/h, for the isotope's tabulated quadrupole moment Q (Stone, IAEA, INDC(NDS)-0833, 2021). A site's number counts its element's sites in the structure's order.", "Spin–orbit coupling is left out, which can move the gradients at and beside Ir. In our tests it moved some heavy elements' by next to nothing, and Bi's in Bi₂Se₃ by over half."], "caution": "Some of these results are doubtful; see the notes after them.", "values": {"sites": {"Zr1": {"Vzz_1e21_V_per_m2": -1.41, "asymmetry": 0.83, "isotope": "91Zr", "quadrupole_coupling_size_MHz": 5.99, "highest_NQR_line_MHz": 1.63}, "Zr2": {"Vzz_1e21_V_per_m2": 2.53, "asymmetry": 0.77, "isotope": "91Zr", "quadrupole_coupling_size_MHz": 10.8, "highest_NQR_line_MHz": 2.96}, "Ir": {"Vzz_1e21_V_per_m2": 31.8, "asymmetry": 0.65, "Vzz_axis": "along a", "isotope": "191Ir", "quadrupole_coupling_size_MHz": 626, "highest_NQR_line_MHz": 334}, "S": {"Vzz_1e21_V_per_m2": 1.18, "asymmetry": 0.32, "isotope": "33S", "quadrupole_coupling_size_MHz": 1.99, "highest_NQR_line_MHz": 1.01}}}, "structure": {"cell": {"a": 3.52, "b": 11.934, "c": 9.412}, "sites": [["Zr", "4c", 0, 0.0744, 0.25], ["Zr", "8f", 0, 0.3502, 0.0728], ["Ir", "4c", 0, 0.7457, 0.25], ["S", "4a", 0, 0, 0]], "relaxed_in": "r²SCAN", "starting_structure": "a calculated one from the Open Quantum Materials Database"}, "ground_state": {"method": "r²SCAN", "program": "dft", "energy_above_hull_meV_per_atom": 10, "magnetic_order": "none"}, "notes_on_the_results": {"notes": ["By Löwdin's projections in the DFT code, Ir's d orbitals hold 7.96 electrons, and dxy + dx²−y² − (dxz + dyz)/2 − dz² is −0.01, with z along the axis of Vzz. These counts move charge from anions to cations, so they compare only between sites with like neighbours, and to about 0.03 electron. A positive imbalance makes Vzz more positive, but uneven p orbitals, which aren't counted, often outweigh it.", "The gradient at Ir is less sure than the known error says.", "At Zr1, Zr2 and S, a coarser mesh of k-points may change the gradient by up to a quarter, or by 0.04 × 10²¹ V/m² where it is small.", "Where the asymmetry is near 1, Vzz's sign and axis say little."]}, "run_times": {"this_property": ["r²SCAN single point with electric field gradients (10 atoms, 2,304 k-points): 2.6 min on 4 vCPUs (Intel Xeon).", "r²SCAN single point with electric field gradients on a coarser k-mesh as a check (10 atoms, 960 k-points): 41 s on 4 vCPUs (Intel Xeon).", "r²SCAN single point (10 atoms, 450 k-points): 34 s on 4 vCPUs (AMD EPYC).", "Together these used 16 vCPU-minutes."]}}